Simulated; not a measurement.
{"formula": "LiInSiO4", "space_group": "Pnma", "property": "infrared spectrum", "method": {"name": "r²SCAN, from the harmonic vibrations at Γ and the Born charges", "program": "dft", "known_error": "In our tests of r²SCAN on 200 measured infrared and Raman lines of 41 crystals, half of the frequencies were within 1.6% and nine in ten within 7%, soft ones worst, but no intensity was compared with a measurement."}, "notes": ["By symmetry, the optical modes are 11Ag + 7B1g + 11B2g + 7B3g, seen in Raman spectra alone; 13B1u + 9B2u + 13B3u, seen in infrared spectra alone; and 10Au, seen in neither.", "Only a few kinds of bond are examined in naming a mode's motion, so it may also stretch others.", "The lines are at their harmonic, transverse frequencies. Stability away from Γ wasn't calculated. Intensities are areas, averaged over directions and for a mole of the formula as it's written. A relative one has the largest as 100, and is null where symmetry forbids the line. Brackets give the direction of the field that is absorbed. Only the main shares of the kinetic energy are given.", "The remaining notes are on the crystal's structure and ground state.", "The gap in r²SCAN is typically 20 to 30% too narrow, by our tests."], "caution": "Some of these results are doubtful; see the notes after them.", "structure": {"cell": {"a": 10.493, "b": 6.073, "c": 4.846}, "sites": [["Li", "4a", 0, 0, 0], ["In", "4c", 0.2246, 0.25, 0.4768], ["Si", "4c", 0.4119, 0.25, 0.922], ["O", "4c", 0.0543, 0.25, 0.7079], ["O", "4c", 0.4031, 0.25, 0.2531], ["O", "8d", 0.1626, 0.5414, 0.2703]], "relaxed_in": "r²SCAN", "starting_structure": "a measured one from the Crystallography Open Database"}, "values": {"infrared_active_lines": 35, "strongest_line_cm-1": 800, "its_intensity_km_per_mol": 819, "total_intensity_km_per_mol": 4575, "highest_polar_longitudinal_frequency_cm-1": 1070, "lines": [{"frequency_cm-1": 88, "symmetry": "Ag", "relative_intensity": null, "raman_active": true, "kinetic_energy": "In 72%, O 21%"}, {"frequency_cm-1": 92, "symmetry": "B3g", "relative_intensity": null, "raman_active": true, "kinetic_energy": "In 80%"}, {"frequency_cm-1": 111, "symmetry": "Au", "relative_intensity": null, "raman_active": false, "kinetic_energy": "In 35%, O 31%, Si 20%"}, {"frequency_cm-1": 138, "symmetry": "B2g", "relative_intensity": null, "raman_active": true, "kinetic_energy": "In 82%"}, {"frequency_cm-1": 140, "symmetry": "Ag", "relative_intensity": null, "raman_active": true, "kinetic_energy": "In 78%"}, {"frequency_cm-1": 151, "symmetry": "B1u (∥ c)", "relative_intensity": 0, "raman_active": false, "kinetic_energy": "In 84%"}, {"frequency_cm-1": 159, "symmetry": "B1g", "relative_intensity": null, "raman_active": true, "kinetic_energy": "In 71%, O 19%"}, {"frequency_cm-1": 160, "symmetry": "B3u (∥ a)", "relative_intensity": 0, "raman_active": false, "kinetic_energy": "In 85%"}, {"frequency_cm-1": 162, "symmetry": "B2g", "relative_intensity": null, "raman_active": true, "kinetic_energy": "In 61%, O 30%"}, {"frequency_cm-1": 164, "symmetry": "B3g", "relative_intensity": null, "raman_active": true, "kinetic_energy": "O 96%", "motion": "turns SiO₄ groups"}, {"frequency_cm-1": 169, "symmetry": "B2u (∥ b)", "relative_intensity": 14, "raman_active": false, "kinetic_energy": "O 39%, Li 27%, In 27%"}, {"frequency_cm-1": 170, "symmetry": "B3u (∥ a)", "relative_intensity": 2, "raman_active": false, "kinetic_energy": "O 48%, Si 24%, Li 19%", "motion": "shifts SiO₄ groups"}, {"frequency_cm-1": 175, "symmetry": "B1g", "relative_intensity": null, "raman_active": true, "kinetic_energy": "O 90%", "motion": "turns SiO₄ groups"}, {"frequency_cm-1": 182, "symmetry": "Au", "relative_intensity": null, "raman_active": false, "kinetic_energy": "O 52%, In 28%, Li 17%"}, {"frequency_cm-1": 194, "symmetry": "B2u (∥ b)", "relative_intensity": 8, "raman_active": false, "kinetic_energy": "Li 91%"}, {"frequency_cm-1": 197, "symmetry": "Au", "relative_intensity": null, "raman_active": false, "kinetic_energy": "Li 79%"}, {"frequency_cm-1": 205, "symmetry": "B1u (∥ c)", "relative_intensity": 8, "raman_active": false, "kinetic_energy": "In 40%, O 32%, Si 19%"}, {"frequency_cm-1": 210, "symmetry": "B2u (∥ b)", "relative_intensity": 7, "raman_active": false, "kinetic_energy": "O 49%, Li 42%"}, {"frequency_cm-1": 213, "symmetry": "Au", "relative_intensity": null, "raman_active": false, "kinetic_energy": "Li 50%, O 41%"}, {"frequency_cm-1": 219, "symmetry": "Ag", "relative_intensity": null, "raman_active": true, "kinetic_energy": "O 60%, In 22%, Si 17%", "motion": "shifts SiO₄ groups"}, {"frequency_cm-1": 240, "symmetry": "Au", "relative_intensity": null, "raman_active": false, "kinetic_energy": "O 61%, Li 29%"}, {"frequency_cm-1": 243, "symmetry": "B3g", "relative_intensity": null, "raman_active": true, "kinetic_energy": "O 68%, Si 24%", "motion": "shifts SiO₄ groups"}, {"frequency_cm-1": 245, "symmetry": "B1g", "relative_intensity": null, "raman_active": true, "kinetic_energy": "O 64%, Si 22%", "motion": "shifts SiO₄ groups"}, {"frequency_cm-1": 246, "symmetry": "B2g", "relative_intensity": null, "raman_active": true, "kinetic_energy": "O 66%, Si 23%", "motion": "shifts SiO₄ groups"}, {"frequency_cm-1": 256, "symmetry": "B2u (∥ b)", "relative_intensity": 3, "raman_active": false, "kinetic_energy": "O 62%, Li 29%"}, {"frequency_cm-1": 256, "symmetry": "B3u (∥ a)", "relative_intensity": 30, "raman_active": false, "kinetic_energy": "Li 62%, O 27%"}, {"frequency_cm-1": 261, "symmetry": "B1u (∥ c)", "relative_intensity": 10, "raman_active": false, "kinetic_energy": "Li 52%, O 41%"}, {"frequency_cm-1": 280, "symmetry": "B1u (∥ c)", "relative_intensity": 7, "raman_active": false, "kinetic_energy": "Li 57%, O 32%"}, {"frequency_cm-1": 284, "symmetry": "B3u (∥ a)", "relative_intensity": 9, "raman_active": false, "kinetic_energy": "Li 45%, O 41%"}, {"frequency_cm-1": 291, "symmetry": "B3g", "relative_intensity": null, "raman_active": true, "kinetic_energy": "O 92%", "motion": "bends SiO₄ groups"}, {"frequency_cm-1": 295, "symmetry": "Ag", "relative_intensity": null, "raman_active": true, "kinetic_energy": "O 57%, Si 26%, In 17%"}, {"frequency_cm-1": 303, "symmetry": "B1g", "relative_intensity": null, "raman_active": true, "kinetic_energy": "O 98%"}, {"frequency_cm-1": 307, "symmetry": "B1u (∥ c)", "relative_intensity": 6, "raman_active": false, "kinetic_energy": "Li 42%, Si 32%, O 22%"}, {"frequency_cm-1": 311, "symmetry": "B2g", "relative_intensity": null, "raman_active": true, "kinetic_energy": "O 44%, In 28%, Si 28%"}, {"frequency_cm-1": 316, "symmetry": "B3u (∥ a)", "relative_intensity": 12, "raman_active": false, "kinetic_energy": "Li 37%, O 30%, In 29%"}, {"frequency_cm-1": 325, "symmetry": "Ag", "relative_intensity": null, "raman_active": true, "kinetic_energy": "O 84%"}, {"frequency_cm-1": 351, "symmetry": "B2u (∥ b)", "relative_intensity": 14, "raman_active": false, "kinetic_energy": "O 72%, Li 28%"}, {"frequency_cm-1": 357, "symmetry": "B2g", "relative_intensity": null, "raman_active": true, "kinetic_energy": "O 78%", "motion": "stretches In–O"}, {"frequency_cm-1": 358, "symmetry": "Au", "relative_intensity": null, "raman_active": false, "kinetic_energy": "O 50%, Li 39%"}, {"frequency_cm-1": 365, "symmetry": "Au", "relative_intensity": null, "raman_active": false, "kinetic_energy": "O 53%, Li 43%"}, {"frequency_cm-1": 367, "symmetry": "B2u (∥ b)", "relative_intensity": 12, "raman_active": false, "kinetic_energy": "Li 53%, O 36%"}, {"frequency_cm-1": 379, "symmetry": "B3u (∥ a)", "relative_intensity": 5, "raman_active": false, "kinetic_energy": "O 63%, Li 32%"}, {"frequency_cm-1": 383, "symmetry": "B1u (∥ c)", "relative_intensity": 32, "raman_active": false, "kinetic_energy": "O 62%, Li 31%"}, {"frequency_cm-1": 413, "symmetry": "B1g", "relative_intensity": null, "raman_active": true, "kinetic_energy": "O 91%", "motion": "stretches In–O"}, {"frequency_cm-1": 415, "symmetry": "B3u (∥ a)", "relative_intensity": 6, "raman_active": false, "kinetic_energy": "Li 78%, O 16%"}, {"frequency_cm-1": 423, "symmetry": "Au", "relative_intensity": null, "raman_active": false, "kinetic_energy": "O 97%", "motion": "bends SiO₄ groups"}, {"frequency_cm-1": 426, "symmetry": "B1u (∥ c)", "relative_intensity": 11, "raman_active": false, "kinetic_energy": "Li 74%, O 22%"}, {"frequency_cm-1": 435, "symmetry": "B2g", "relative_intensity": null, "raman_active": true, "kinetic_energy": "O 97%", "motion": "bends SiO₄ groups"}, {"frequency_cm-1": 440, "symmetry": "Ag", "relative_intensity": null, "raman_active": true, "kinetic_energy": "O 95%", "motion": "bends SiO₄ groups"}, {"frequency_cm-1": 461, "symmetry": "B3g", "relative_intensity": null, "raman_active": true, "kinetic_energy": "O 88%", "motion": "stretches In–O"}, {"frequency_cm-1": 467, "symmetry": "B2u (∥ b)", "relative_intensity": 3, "raman_active": false, "kinetic_energy": "O 60%, Li 20%, Si 16%", "motion": "stretches In–O"}, {"frequency_cm-1": 475, "symmetry": "B2u (∥ b)", "relative_intensity": 21, "raman_active": false, "kinetic_energy": "O 82%", "motion": "bends SiO₄ groups"}, {"frequency_cm-1": 477, "symmetry": "Au", "relative_intensity": null, "raman_active": false, "kinetic_energy": "O 46%, Li 25%, Si 23%", "motion": "bends SiO₄ groups"}, {"frequency_cm-1": 480, "symmetry": "B1u (∥ c)", "relative_intensity": 10, "raman_active": false, "kinetic_energy": "O 94%", "motion": "bends SiO₄ groups"}, {"frequency_cm-1": 482, "symmetry": "B3u (∥ a)", "relative_intensity": 9, "raman_active": false, "kinetic_energy": "O 83%", "motion": "bends SiO₄ groups"}, {"frequency_cm-1": 522, "symmetry": "B1g", "relative_intensity": null, "raman_active": true, "kinetic_energy": "O 79%, Si 17%", "motion": "bends SiO₄ groups"}, {"frequency_cm-1": 523, "symmetry": "B3g", "relative_intensity": null, "raman_active": true, "kinetic_energy": "O 83%, Si 17%", "motion": "bends SiO₄ groups"}, {"frequency_cm-1": 530, "symmetry": "Ag", "relative_intensity": null, "raman_active": true, "kinetic_energy": "O 76%, Si 22%", "motion": "bends SiO₄ groups"}, {"frequency_cm-1": 540, "symmetry": "B1u (∥ c)", "relative_intensity": 4, "raman_active": false, "kinetic_energy": "O 74%", "motion": "bends SiO₄ groups"}, {"frequency_cm-1": 551, "symmetry": "B3u (∥ a)", "relative_intensity": 3, "raman_active": false, "kinetic_energy": "O 72%, Si 18%", "motion": "bends SiO₄ groups"}, {"frequency_cm-1": 555, "symmetry": "B2g", "relative_intensity": null, "raman_active": true, "kinetic_energy": "O 79%, Si 16%", "motion": "bends SiO₄ groups"}, {"frequency_cm-1": 605, "symmetry": "Ag", "relative_intensity": null, "raman_active": true, "kinetic_energy": "O 77%, Si 22%", "motion": "bends SiO₄ groups"}, {"frequency_cm-1": 608, "symmetry": "B1u (∥ c)", "relative_intensity": 16, "raman_active": false, "kinetic_energy": "O 66%, Si 23%", "motion": "bends SiO₄ groups"}, {"frequency_cm-1": 621, "symmetry": "B3u (∥ a)", "relative_intensity": 12, "raman_active": false, "kinetic_energy": "O 68%, Si 23%", "motion": "bends SiO₄ groups"}, {"frequency_cm-1": 626, "symmetry": "B2g", "relative_intensity": null, "raman_active": true, "kinetic_energy": "O 81%, Si 19%", "motion": "bends SiO₄ groups"}, {"frequency_cm-1": 800, "symmetry": "B2u (∥ b)", "relative_intensity": 100, "raman_active": false, "kinetic_energy": "O 62%, Si 37%", "motion": "stretches Si–O antisymmetrically"}, {"frequency_cm-1": 806, "symmetry": "B3g", "relative_intensity": null, "raman_active": true, "kinetic_energy": "O 59%, Si 40%", "motion": "stretches Si–O antisymmetrically"}, {"frequency_cm-1": 833, "symmetry": "Au", "relative_intensity": null, "raman_active": false, "kinetic_energy": "O 61%, Si 38%", "motion": "stretches Si–O antisymmetrically"}, {"frequency_cm-1": 840, "symmetry": "B1g", "relative_intensity": null, "raman_active": true, "kinetic_energy": "O 59%, Si 41%", "motion": "stretches Si–O antisymmetrically"}, {"frequency_cm-1": 842, "symmetry": "B3u (∥ a)", "relative_intensity": 6, "raman_active": false, "kinetic_energy": "O 97%", "motion": "stretches Si–O symmetrically"}, {"frequency_cm-1": 845, "symmetry": "B1u (∥ c)", "relative_intensity": 0, "raman_active": false, "kinetic_energy": "O 98%", "motion": "stretches Si–O symmetrically"}, {"frequency_cm-1": 849, "symmetry": "Ag", "relative_intensity": null, "raman_active": true, "kinetic_energy": "O 92%", "motion": "stretches Si–O"}, {"frequency_cm-1": 854, "symmetry": "B2g", "relative_intensity": null, "raman_active": true, "kinetic_energy": "O 93%", "motion": "stretches Si–O"}, {"frequency_cm-1": 891, "symmetry": "Ag", "relative_intensity": null, "raman_active": true, "kinetic_energy": "O 66%, Si 34%", "motion": "stretches Si–O antisymmetrically"}, {"frequency_cm-1": 909, "symmetry": "B2g", "relative_intensity": null, "raman_active": true, "kinetic_energy": "O 63%, Si 37%", "motion": "stretches Si–O antisymmetrically"}, {"frequency_cm-1": 922, "symmetry": "B3u (∥ a)", "relative_intensity": 82, "raman_active": false, "kinetic_energy": "O 64%, Si 36%", "motion": "stretches Si–O antisymmetrically"}, {"frequency_cm-1": 946, "symmetry": "B1u (∥ c)", "relative_intensity": 69, "raman_active": false, "kinetic_energy": "O 58%, Si 42%", "motion": "stretches Si–O antisymmetrically"}, {"frequency_cm-1": 973, "symmetry": "Ag", "relative_intensity": null, "raman_active": true, "kinetic_energy": "O 58%, Si 42%", "motion": "stretches Si–O antisymmetrically"}, {"frequency_cm-1": 986, "symmetry": "B2g", "relative_intensity": null, "raman_active": true, "kinetic_energy": "O 58%, Si 42%", "motion": "stretches Si–O antisymmetrically"}, {"frequency_cm-1": 993, "symmetry": "B3u (∥ a)", "relative_intensity": 17, "raman_active": false, "kinetic_energy": "O 55%, Si 45%", "motion": "stretches Si–O antisymmetrically"}, {"frequency_cm-1": 1044, "symmetry": "B1u (∥ c)", "relative_intensity": 10, "raman_active": false, "kinetic_energy": "O 57%, Si 41%", "motion": "stretches Si–O antisymmetrically"}]}, "ground_state": {"method": "r²SCAN", "program": "dft", "energy_above_hull_meV_per_atom": 0, "magnetic_order": "none"}, "notes_on_the_results": {"notes": ["The second strongest line, at 922 cm⁻¹, is 82% as strong as the strongest, so a small error could make them change places.", "The Born charges, as means over directions and each element's atoms, are 1.12 for Li, 3.34 for In, 3.06 for Si and −1.88 for O. A line's dipole needn't follow from the mean Born charges, since their principal values run from −2.59 to −1.33 for O."]}, "run_times": {"this_property": ["r²SCAN DFPT Γ-point phonons, permittivity and Born charges with their ground state (28 atoms, 36 k-points, further k-points of its own for the field's response): 62 s on 16 vCPUs (AMD EPYC)."]}}